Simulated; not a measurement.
{"formula": "YSc3", "space_group": "Pmm2", "property": "a calculation that gave no result", "of": {"calculation": "magnetocrystalline anisotropy", "settings": {"functional": "r2SCAN", "self-consistent": false}}, "method": {"name": "magnetocrystalline anisotropy, for the crystal as relaxed in r²SCAN", "program": "dft"}, "notes": ["The remaining notes are on the crystal's structure and ground state.", "r²SCAN can give a metal moments that are too large, or that the real one lacks, and can choose the wrong order."], "caution": "The crystal's structure or ground state is in some doubt; see the notes after the results.", "structure": {"cell": {"a": 3.384, "b": 5.46, "c": 5.861}, "sites": [["Y", "1a", 0, 0, 0], ["Sc", "1b", 0, 0.5, 0.3412], ["Sc", "1c", 0.5, 0, 0.5027], ["Sc", "1d", 0.5, 0.5, 0.8265]], "relaxed_in": "r²SCAN", "starting_structure": "a calculated one from the Alexandria database"}, "ground_state": {"method": "r²SCAN", "program": "dft", "energy_above_hull_meV_per_atom": 38, "magnetic_order": "ferromagnetic"}, "notes_on_the_results": {"notes": ["The anisotropy is not settled, since the spins' response to spin–orbit coupling could not be solved.", "The remaining notes are on the crystal's structure and ground state.", "Another structure of this formula, one built by analogy with a form of Lu₃Y, in space group P6_3/mmc, lies 14 meV per atom below the crystal."]}, "run_times": {"this_calculation": ["r²SCAN single point with force-theorem magnetic anisotropy, stopped by an error (4 atoms, 432 k-points, spin-polarised): 52 s on 16 vCPUs (Intel Xeon)."]}}